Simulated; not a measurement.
{"title": "Selective deposition: MoOCl₄ [tetrachlorooxomolybdenum] on a layer of the inhibitor hexyne [3-hexyne] on bare TiN(100)", "layer": {"each_molecule_binds_by": "hexyne → C₆H₉* + ½ H₂", "molecules_in_the_full_cell": 5, "molecules_per_nm2": 2.8, "note": "The layer is taken as given here, whether or not it would form and last at a process's temperature."}, "notation": "A star marks what is bound to the surface, and an inhibitor's group is written as its formula in square brackets.", "series": [{"series": "Selective deposition: MoOCl₄ [tetrachlorooxomolybdenum] on a layer of hexyne [3-hexyne] on each surface", "what_changes": "the surface"}, {"series": "Selective deposition: each precursor on a layer of hexyne [3-hexyne] on bare TiN(100)", "what_changes": "the precursor"}, {"series": "Selective deposition: MoOCl₄ [tetrachlorooxomolybdenum] on a layer of each inhibitor on bare TiN(100)", "what_changes": "the inhibitor"}], "method": {"slab": "The slab was cut from the bulk crystal, with 4 atomic layers. The lowest 2 are held at the bulk's places. Its pattern was then repeated in a wider cell. Learned potentials proposed the layer's packing. For this record DFT relaxed all but the 80 held atoms of the slab's 235 (Ti₈₀C₃₀H₄₅N₈₀), in a periodic cell of 13.36 by 13.36 Å at 90° (1.78 nm²) that is 27.5 Å high. Those atoms and that height are the full layer's.", "dft": "Plane-wave PAW DFT, with a cutoff of 540 eV (around which the plane waves fade out), a 2×2 mesh of k-points shifted from Γ by 0.5 and 0.5 of a step, Gaussian smearing of 0.2 eV and a dipole correction. Each gas is one molecule in a box, at the same cutoff. Structures were converged on r²SCAN+rVV10's own forces, to 0.05 eV/Å, or at worst 0.1, unless a doubt says otherwise, by our optimiser, in which a learned potential only chooses the next point. Each energy is then a single point with a search for lower electronic states, magnetic ones included. The values in optB88-vdW and rev-vdW-DF2 are such single points on r²SCAN+rVV10's structures, and not those methods' own minima or saddles.", "search": "The structures were proposed by the potential PET-MAD (PET-MAD-S 1.6, learned from r²SCAN without spin), with D3(BJ) added. For binding, the whole precursor was dropped on the layer from up to 24 starts, and the lowest were briefly annealed with the layer. A reaction's own start counts as bound too, unless the potential's way in to it has a hump that would hinder it. A lower start behind such a hump is noted, or listed as a reaction if it binds by over 1.8 eV. Each search's energies count from the lowest, in DFT, of a few forms of the layer alone, among them any lower one that it had itself made. These reactions were searched, unless a note says otherwise: the sort that is fastest on the clean face and up to two others, at the roomiest places that the layer leaves, and the likeliest of a few sorts of attack on the inhibitor. For each, the precursor was lowered into the layer from up to 24 starts, held with its bonds half made, and annealed. The lowest structures were climbed to saddles, or scanned along those bonds. Where the top was low, the precursor was also drawn back out by stages, to look for a higher point on its way in. DFT then converged the best path's top and its products, but didn't follow the path between them. A saddle has a negative curvature in DFT along the reacting bonds, and may have soft unstable motions besides. Where none was reached, the top is a structure that springs held, without the springs' energy, which can lie above or below the true saddle. Where the way in has a top too, the values are for the one whose free energy at 500 K is estimated to be higher, and each rate takes whichever is higher by its own method and temperature. A second learned potential also annealed some of the best structures, and its structure is used where DFT found that clearly lower. A lower pose or path, or another reaction altogether, may exist.", "warnings": "The optimiser's points go through the program's interface for dynamics, which can warn of a trajectory's energy whenever the search jumps to an unrelated structure. A real change of electronic state at a given structure shows against its single point, and is then listed as a doubt.", "states": "All of these are r²SCAN+rVV10's, unless a key names another method. An atom's number is its place in the cell, and a bonded neighbour is any atom within about 1.3 times the sum of the covalent radii, which at a saddle can be a mere contact. Energies count from the surface before the step, with any arriving gas far away. Atoms' moments are Hirshfeld's. The dipole is the whole cell's, and is positive where its positive end is on top. The room above a site is the mean distance to the inhibitors' nearest heavy atom from points 1.5, 3 and 4.5 Å above it, each counted up to 6 Å. Positions are those of the precursor and the atoms that hold it, with the vacuum along +z.", "rates": "Rates are by transition-state theory, from each named method's energies on r²SCAN+rVV10's structures, with a value for each temperature. The spread is the range of the methods' logarithms. rev-vdW-DF2 and optB88-vdW are close kin, so their agreement shows little. Gases are ideal, with their translation, rigid rotation, symmetry number and spin. Vibrations from the clean face are r²SCAN+rVV10's harmonic ones for the same sort of state without the inhibitor, so they leave out any entropy that crowding takes. Estimated vibrations come from a rule of ours, which turns a gas's rigid motions into soft vibrations and is fitted to calculated ones, so their prefactors are only typical ones. On 919 calculated states, most of them outside that fit, it misses the free energy's thermal part by 12% on average (about 13-fold in a rate at 280 °C), and by far more with bulky ligands, so it's shifted to match a like calculated state where there is one. Every site is taken to cover 0.2 nm², to match the calculated one, to ignore its neighbours and to trap each molecule that strikes it while it's empty. Desorption follows from that by detailed balance. “At once” marks a constant over kT/h, about 10¹³ s⁻¹, where this theory fails and no spread is given. A reaction's rate is how fast an unreacted site is converted for good, if that were its only reaction. A product can fall back until its by-product leaves, or until a further step uses it up, which is assumed to take a second. Only the time that a site spends unreacted is counted, so a rate can exceed that step's. A reaction with no barrier, whose product lies below the bound molecule, is taken straight from the gas, with no wait as that molecule, so its rate is an upper limit. The rate includes the wait for a molecule, so it can't exceed the collisions, and methods that all reach that limit may still differ on the barrier. Tunnelling, other conformers and a weakly bound molecule's free gliding are left out, so the spread isn't the whole error. These are single steps on an ideal face, and not rates of growth."}, "known_errors": ["This method's transition states missed our check against measurements: r²SCAN+rVV10 put 18 of 19, mostly of small molecules on silicon and metals, lower against the gas than experiments do, and was off by 0.38 eV on average (76% of their mean size, or 3.7 decades in a rate at 250 °C), and rev-vdW-DF2 by 0.30 eV (59%). A second check judged r²SCAN+rVV10's mean errors by pass marks that we fixed beforehand. Its measurements are mostly of small molecules, and its desorptions mostly of weakly bound ones, near 200 K. The 55 free-energy barriers to desorption from metals were 22% off, mostly too high, which passes, but is no better than guessing one value for all (rev-vdW-DF2 was 30% off, mostly too low, and misses). Without Au and Ag r²SCAN+rVV10's error is 32%, which would miss. The 31 on bare oxides and graphite were 18% off, which passes (rev-vdW-DF2 was 29% off, and misses). The 20 prefactors of desorption were 1.5 decades off, mostly too high, which only just passes, but is no better than guessing one value for all. The 16 free-energy barriers to a first reaction on metals were 26% off, mostly too low, which misses (rev-vdW-DF2 was 26% off, mostly too low, and misses). The 14 free-energy barriers to a layer's decomposition on metals were 51% off, mostly too high, which misses, and is no better than guessing one value for all (rev-vdW-DF2 was 50% off, and misses). The worst was four times too high, in a perfect layer that left its fragments no free site, and 3 more layers gave no value. The 10 chances that a precursor reacts at a collision were 4.2 decades off, too high in 8, which misses, and is no better than guessing one value for all (rev-vdW-DF2 was 4.0 decades off, too high in 8, and misses). About half of those references are our estimates from the dose that saturates a face, whereas the calculation is for its best site. The 12 chances that H₂ or CH₄ reacts at a collision with a metal were 1.6 decades off, too high in 12, which passes (rev-vdW-DF2 was 1.0 decades off, too high in 10, and passes). The 43 full layers' densities were 27% off, which misses. On metals the outcome was right for 42 of 43 molecules that react on heating, and 18 of 27 that leave whole, which misses. Another 5 of its slowest cases hadn't ended. No rate was checked for a precursor of Mo, Ru or Hf, on a native oxide, or for any precursor on a layer.", "The layer is one packing in a small periodic cell, on an ideal slab, and a missing molecule repeats in every cell. A real layer has a range of gaps, and boundaries and dirt, and can spread aside to make room. A co-reactant can also change it, as by hydrolysing a silane's remaining ligands. So these numbers don't say whether a real film grows. No barrier in a layer has been checked against a measurement.", "Forty cases on layers were searched again, from another seed and with twice the effort. In r²SCAN+rVV10, 76 bound states moved by 0.06 eV on average (5% of the binding), and three were lower by 0.2 to 0.9 eV. 126 reactions' tops moved by 0.15 eV (13% of their mean distance from the gas's level): 12 were lower by 0.2 to 1.3 eV, and 14 higher by 0.2 to 1.0. So the fastest rate at 250 °C moved over a hundredfold on 17 of 75 faces. Both searches share their potentials and their rules for sites, and can miss the same path.", "Outside the rates, energies are electronic ones, extrapolated to no smearing, with no zero-point, thermal or entropy terms and no spin–orbit coupling. They hold for this slab and coverage, and the slab's size wasn't varied for this case.", "These are calculated steps on ideal slabs, and no forecast of whether or where a film grows, even where the methods agree. A rule that we built on such steps called 22 of 50 published cases of selective deposition rightly (44%), where always saying “no selectivity” gets 25."], "on_the_full_layer": {"the_layer_alone": {"room_above_the_roomiest_site_Å": 3.0, "work_function_eV": 3.19, "dipole_e_Å": -0.67}, "not_searched": ["No further reaction was searched, since in the learned potential the precursor reacts freely with the face itself."]}, "on_the_layer_with_one_molecule_missing": {"doubts": ["Some of these results are doubtful; see the notes after them."], "the_layer_alone": {"room_above_the_roomiest_site_Å": 3.6, "work_function_eV": 3.14, "dipole_e_Å": -0.61}, "binding": {"doubts": ["Some of these results are doubtful; see the notes after them."], "value": {"quantity": "adsorption energy of the whole precursor, which is negative where it binds", "eV": {"r²SCAN+rVV10": -5.43, "optB88-vdW": -4.69, "rev-vdW-DF2": -4.37}, "agreement": "The slab's 3 methods with dispersion agree on the sign, and span 1.06 eV, or 20% of r²SCAN+rVV10's value."}, "held_by": "bonding of its O to the face's Ti, bonding of its Cl to the face's Ti and bonding of its Mo to the face's N", "shortest_distances_Å": {"its Cl to the face's Ti": 2.39, "its O to the face's Ti": 1.76}, "height_of_its_Mo_above_the_undisturbed_layer's_highest_heavy_atom_Å": -2.4, "bader_charge_of_the_bound_molecule_e": -1.82, "notes": ["optB88-vdW's values are less sure, since the program warned of the bound precursor (density in vacuum).", "rev-vdW-DF2's values are less sure, since the program warned of the bound precursor and the layer alone (density in vacuum)."], "notes_on_the_results": {"doubts": ["The program warned of the electronic state or energy of the bound precursor (density in vacuum)."]}}, "reactions": [{"sort": "scission of its Mo–Cl bond", "equation": "MoOCl₄ → MoOCl₃* + Cl*", "outcome": "DFT converged a saddle, which in the learned potential leads from the whole precursor to the products. On the way in between the inhibitors, the potential found no hump that lay above both its own top of the reaction and a level 1.1 eV under the gas.", "doubts": ["Some of these results are doubtful; see the notes after them."], "values": [{"quantity": "energy of the saddle, from the layer and the gas apart", "eV": {"r²SCAN+rVV10": -4.81, "optB88-vdW": -4.16, "rev-vdW-DF2": -3.8}, "agreement": "The slab's 3 methods with dispersion agree on the sign, and span 1.01 eV, or 21% of r²SCAN+rVV10's value."}, {"quantity": "barrier, from the bound precursor to the saddle", "eV": {"r²SCAN+rVV10": 0.62, "optB88-vdW": 0.54, "rev-vdW-DF2": 0.56}, "agreement": "The slab's 3 methods with dispersion span 0.08 eV, or 13% of r²SCAN+rVV10's value."}, {"quantity": "that top less the same reaction's on the clean face, each from its own reactants apart, in its own cell and at its own best site, which needn't be the same one", "eV": {"r²SCAN+rVV10": 0.64, "optB88-vdW": 0.61, "rev-vdW-DF2": 0.67}, "agreement": "The slab's 3 methods with dispersion agree on the sign, and span 0.06 eV, or 9% of r²SCAN+rVV10's value."}, {"quantity": "reaction energy with all the products on the surface, from the layer and the gas apart", "eV": {"r²SCAN+rVV10": -4.98, "optB88-vdW": -4.34, "rev-vdW-DF2": -3.98}, "agreement": "The slab's 3 methods with dispersion agree on the sign, and span 1.00 eV, or 20% of r²SCAN+rVV10's value."}], "notes": ["optB88-vdW's values are less sure, since the program warned of the reaction's top and the products on the surface (density in vacuum).", "rev-vdW-DF2's values are less sure, since the program warned of the reaction's top, the products on the surface and the layer alone (density in vacuum)."], "states": [{"state": "the reaction's top", "energy_eV": -4.81, "lengths_Å": {"Mo221–Cl223": 3.44, "Cl223–Ti123": 2.8}, "height_of_its_Mo_above_the_undisturbed_layer's_highest_heavy_atom_Å": -2.5, "bonded_neighbours_Å": {"Ti123": "N156 2.10, N155 2.12, N159 2.16, N103 2.17, N158 2.20, Cl223 2.80", "Mo221": "O222 1.95, N159 2.16, Cl226 2.34, Cl225 2.43, Cl224 2.44", "Cl223": "Ti132 2.51, Ti123 2.80"}, "bader_charges_e": {"Ti123": 1.78, "Mo221": 1.5, "Cl223": -0.68}, "moments_muB": {"cell": 0.87, "Ti123": -0.14, "Mo221": 1.08, "Cl223": 0.0}, "work_function_eV": 4.15, "dipole_e_Å": -1.63}, {"state": "the products on the surface", "energy_eV": -4.98, "lengths_Å": {"Mo221–Cl223": 4.35, "Cl223–Ti123": 3.7}, "height_of_its_Mo_above_the_undisturbed_layer's_highest_heavy_atom_Å": -2.6, "bonded_neighbours_Å": {"Ti123": "N103 2.07, N155 2.07, N156 2.12, N158 2.14, N159 2.17", "Mo221": "O222 1.97, N159 2.10, Cl226 2.33, Cl225 2.42, Cl224 2.43", "Cl223": "Ti132 2.31"}, "bader_charges_e": {"Ti123": 1.79, "Mo221": 1.48, "Cl223": -0.65}, "moments_muB": {"cell": 0.92, "Ti123": -0.08, "Mo221": 1.04, "Cl223": 0.0}, "work_function_eV": 4.07, "dipole_e_Å": -1.55}], "positions_Å": {"the reaction's top": "N103 12.03 9.35 10.29; Ti123 12.02 9.44 12.46; Ti124 14.70 10.73 12.42; Ti128 13.32 6.64 12.37; Ti129 16.06 8.02 12.59; Ti132 10.69 12.01 12.38; N155 9.98 9.99 12.27; N156 12.74 11.39 12.21; N158 11.33 7.35 12.37; N159 14.04 8.69 12.35; Mo221 14.01 8.91 14.50; O222 15.79 8.14 14.36; Cl223 11.35 11.09 14.62; Cl224 13.34 6.58 14.75; Cl225 14.86 11.16 14.79; Cl226 13.38 9.05 16.75"}, "notes_on_the_results": {"doubts": ["The program warned of the electronic state or energy of the reaction's top (density in vacuum).", "The program warned of the electronic state or energy of the products on the surface (density in vacuum)."]}}], "not_searched": ["No further reaction was searched, since in the learned potential the precursor reacts freely with the face itself."], "note_on_the_rates": "The bound precursor hardly leaves at these temperatures, so its metal is taken up however slowly it then reacts.", "rates": {"celsius": [250, 400, 550], "gas_pressure_Pa": 10, "log10_collisions_with_a_site_per_second": [4.2, 4.1, 4.1], "the_whole_molecule": {"vibrations": "estimated", "entropy_of_adsorption_J_per_mol_K_at_400_C_and_1_bar": -211, "desorption": {"log10_prefactor_per_second_at_400_C": 18.9, "arrhenius_activation_energy_eV_at_400_C": {"r²SCAN+rVV10": 5.35, "rev-vdW-DF2": 4.29, "optB88-vdW": 4.61}, "log10_rate_constant_per_second": {"r²SCAN+rVV10": [-32.7, -21.2, -13.9], "rev-vdW-DF2": [-22.4, -13.2, -7.4], "optB88-vdW": [-25.6, -15.6, -9.4], "spread": [10.3, 8.0, 6.5]}}, "log10_share_of_sites_taken_if_it_did_not_react": {"r²SCAN+rVV10": [0.0, 0.0, 0.0], "rev-vdW-DF2": [0.0, 0.0, 0.0], "optB88-vdW": [0.0, 0.0, 0.0], "spread": [0.0, 0.0, 0.0]}}, "reactions": [{"equation": "MoOCl₄ → MoOCl₃* + Cl*", "note": "By r²SCAN+rVV10 at 250 °C its product mostly falls back, so its rate rests on the assumed further step, and would be higher if that is quicker.", "vibrations": "from the clean face and estimated", "over_its_transition_state_from_the_bound_molecule": {"log10_prefactor_per_second_at_400_C": 13.2, "arrhenius_activation_energy_eV_at_400_C": {"r²SCAN+rVV10": 0.68, "rev-vdW-DF2": 0.62, "optB88-vdW": 0.59}, "log10_rate_constant_per_second": {"r²SCAN+rVV10": [6.7, 8.1, 9.1], "rev-vdW-DF2": [7.2, 8.6, 9.4], "optB88-vdW": [7.5, 8.8, 9.6], "spread": [0.8, 0.7, 0.5]}}, "log10_reverse_rate_constant_per_second": {"r²SCAN+rVV10": [11.0, 11.4, 11.6], "rev-vdW-DF2": [10.9, 11.3, 11.5], "optB88-vdW": [10.8, 11.2, 11.5], "spread": [0.2, 0.2, 0.1]}, "log10_rate_of_first_reaching_its_product_per_site_per_second": {"r²SCAN+rVV10": [4.2, 4.1, 4.1], "rev-vdW-DF2": [4.2, 4.1, 4.1], "optB88-vdW": [4.2, 4.1, 4.1], "spread": [0.0, 0.0, 0.0]}, "log10_rate_per_site_per_second": {"r²SCAN+rVV10": [-4.3, -3.2, -2.5], "rev-vdW-DF2": [-3.7, -2.7, -2.1], "optB88-vdW": [-3.3, -2.5, -1.9], "spread": [1.0, 0.7, 0.6]}}]}, "notes_on_the_results": {"doubts": ["The program warned of the electronic state or energy of the layer alone (density in vacuum)."]}}, "run_times": ["annealing of the layer with the learned potential PET-MAD and D3(BJ), 2 runs (220 to 235 atoms): 536 to 1,223 s each on 16 vCPUs (AMD EPYC, Intel Xeon).", "search for the precursor's poses on the layer with the learned potential PET-MAD and D3(BJ), 2 runs (226 to 241 atoms): 886 to 1,224 s each on 16 vCPUs (AMD EPYC).", "search for the precursor's reaction in the layer with the learned potential PET-MAD and D3(BJ), 2 runs (226 to 241 atoms): 4,562 to 4,865 s each on 16 vCPUs (AMD EPYC).", "r²SCAN+rVV10 relaxation of a molecule in the DFT code, with the learned potential PET-MAD choosing the steps (6 atoms): 19 s on 8 vCPUs (AMD EPYC).", "r²SCAN+rVV10 single point of a molecule in the DFT code, with a search for lower electronic states (6 atoms): 23 s on 8 vCPUs (AMD EPYC).", "r²SCAN+rVV10 relaxation, with the learned potential PET-MAD choosing the steps, 10 runs (220 to 241 atoms): 100 to 903 s each on 16 vCPUs (AMD EPYC, Intel Xeon).", "anneals by molecular dynamics, and relaxations with a learned potential, and not DFT, 5 runs (226 to 241 atoms): 174 to 233 s each on one shared H100.", "r²SCAN+rVV10 single point, with a search for lower electronic states, 8 runs (220 to 241 atoms): 934 to 3,327 s each on 16 vCPUs (AMD EPYC, Intel Xeon).", "r²SCAN+rVV10 relaxation, with the learned potential PET-MAD choosing the steps, 5 runs (226 to 241 atoms): 563 to 1,826 s each on 32 vCPUs (AMD EPYC, Intel Xeon).", "r²SCAN+rVV10 single point, with a search for lower electronic states, 8 runs (226 to 241 atoms): 451 to 2,564 s each on 32 vCPUs (AMD EPYC, Intel Xeon).", "r²SCAN+rVV10 search for a saddle in the DFT code, with the learned potential PET-MAD choosing the steps, 3 runs (226 to 241 atoms): 813 to 2,175 s each on 16 vCPUs (AMD EPYC, Intel Xeon).", "r²SCAN+rVV10 search for a saddle in the DFT code, with the learned potential PET-MAD choosing the steps, 2 runs (226 to 241 atoms): 1,667 to 5,896 s each on 32 vCPUs (Intel Xeon).", "a run of the DFT code that needed more memory (241 atoms): 740 s on 16 vCPUs (AMD EPYC).", "rev-vdW-DF2 single point, with a search for lower electronic states, 2 runs (220 to 235 atoms): 697 to 1,061 s each on 16 vCPUs (Intel Xeon).", "optB88-vdW single point, with a search for lower electronic states, 2 runs (220 to 235 atoms): 440 to 618 s each on 16 vCPUs (AMD EPYC).", "rev-vdW-DF2 single point of a molecule in the DFT code, with a search for lower electronic states (6 atoms): 56 s on 8 vCPUs (Intel Xeon).", "optB88-vdW single point of a molecule in the DFT code, with a search for lower electronic states (6 atoms): 19 s on 8 vCPUs (AMD EPYC).", "rev-vdW-DF2 single point, with a search for lower electronic states, 7 runs (226 to 241 atoms): 226 to 1,048 s each on 32 vCPUs (AMD EPYC, Intel Xeon).", "optB88-vdW single point, with a search for lower electronic states, 7 runs (226 to 241 atoms): 229 to 894 s each on 32 vCPUs (AMD EPYC, Intel Xeon)."]}